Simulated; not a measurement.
{"formula": "CoGaWO6", "space_group": "P4_2nm", "property": "refractive index and optical absorption", "method": {"name": "r²SCAN+U by independent particles, moved to HSE06's gap, without excitons, local fields, phonons or spin–orbit coupling", "program": "dft"}, "notes": ["If p, d or f levels of W form a band edge, spin–orbit coupling mixes them, which can brighten a weak or forbidden transition, though not one that parity forbids, and can shrink the spread between polarisations.", "The onsets share the error of HSE06's gap. In our tests on eight compounds of Cr, Fe, Co or Ni without moments, HSE06's gap was always wider than the measured one, by 0.5 to 2.3 eV, about as much as it lay above plain r²SCAN's.", "The remaining notes are on the crystal's structure and ground state.", "In a compound of low-spin Fe, Co or Ni without moments, the gap in r²SCAN+U can be too wide as well as too narrow."], "caution": "Some of these results are doubtful; see the notes after them.", "values": {"refractive_index_at_long_wavelengths": 2.39, "electronic_permittivity": 5.72, "refractive_index_at_589_nm": 2.51, "refractive_index_at_589_nm_by_polarisation": {"across c": 2.46, "along c": 2.61}, "birefringence_at_long_wavelengths": 0.14, "birefringence_at_589_nm": 0.15, "abbe_number": 15, "onset_of_direct_absorption_at_1_per_μm_eV": 3.23, "onset_above_band_gap_eV": 0.37, "onset_of_direct_absorption_at_10_per_μm_eV": 3.75, "direct_absorption_at_589_nm_per_μm": 0, "efficiency_of_an_ideal_solar_cell_0.5_μm_thick_by_direct_absorption_percent": 2.4}, "structure": {"cell": {"a": 4.521, "c": 8.777}, "sites": [["Co", "2a", 0, 0, 0], ["Ga", "2a", 0, 0, 0.3291], ["W", "2a", 0, 0, 0.6642], ["O", "4c", 0.1926, 0.1926, 0.831], ["O", "4c", 0.1968, 0.1968, 0.1618], ["O", "4c", 0.2015, 0.2015, 0.5051]], "relaxed_in": "r²SCAN+U (U = 2.3 eV on Co and 3 eV on W)", "starting_structure": "a calculated one from the Alexandria database"}, "ground_state": {"method": "r²SCAN+U", "program": "dft", "energy_above_hull_meV_per_atom": 58, "magnetic_order": "none"}, "notes_on_the_results": {"notes": ["The shift to HSE06's gap, of 1.02 eV, is probably set by d or f levels. It would then be false for the other transitions, and this spectrum far from the real one.", "Every transition is moved up by 1.02 eV, which makes the least direct gap 2.87 eV, as in HSE06. That is also its band gap.", "The transition across r²SCAN+U's least direct gap, at Γ, is forbidden or nearly so: its Kane energy 2|p|²/m is under 0.01 eV. The first transition at that point whose mean Kane energy is 1 eV or more lies 1.78 eV higher.", "Direct absorption that is under 1 per μm, but can still matter in a thick piece, begins at the least direct gap of 2.87 eV.", "Some polarisation reaches 1 per μm at 3.20 eV, and at 3.41 eV all of them do, a spread of 0.21 eV. By axis, it is first reached at 3.20 eV across c and 3.41 eV along c.", "Up to 10 eV, the mean ε₂, smoothed by 0.1 eV, has a peak of 9.9 at 5.3 eV.", "Sunlight (AM1.5G) offers 2.6 mA/cm² above the band gap of 2.87 eV, of which a film 500 nm thick on a mirror, with no reflection at its front, absorbs 1.0. With only the radiative loss of a perfect absorber with that gap, a film's efficiency would be 2.4%.", "If this gap lies between the filled and the empty d levels of Co, HSE06 may overstate it, since in pyrite it sets such levels over 1 eV farther apart than GW does (Zhang and Jiang, 2021, Front. Chem. 9, 747972). The onsets would then be too high, and the index too low."], "on_the_method": {"known_error": "In our test on pyrite, in which so large a shift was set by d levels, this method put the edge of absorption over 1 eV too high."}}, "run_times": {"this_property": ["HSE06 single point with band energies (18 atoms, 75 k-points, bands at 7 k-points): 49 s on 16 vCPUs (Intel Xeon).", "r²SCAN+U single point with independent-particle optics (18 atoms, 192 k-points, 48-point k-mesh for the optics, 145 bands, k·p interpolation between the k-points): 63 s on 4 vCPUs (Intel Xeon).", "r²SCAN+U single point with independent-particle optics (18 atoms, 192 k-points, 1 k-point for the optics, 44 empty bands): 43 s on 4 vCPUs (Intel Xeon).", "Together these used 20 vCPU-minutes."]}}